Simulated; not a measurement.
{"formula": "RbVO(PO4)", "space_group": "P2_12_12_1", "property": "lattice thermal conductivity", "of": {"temperature_K": 600}, "method": {"name": "the phonons' Boltzmann equation with three-phonon, four-phonon and isotope scattering but none by spins, and wave-like tunnelling between branches, on forces from r²SCAN+U", "program": "The DFT code, and phono3py 4.13, with our own scripts for the force constants, the four-phonon rates and the isotopes' scattering", "known_error": "In our test of r²SCAN near 300 K on 7 crystals with such strongly damped phonons, it was typically a factor of 1.4 from the measured value, and mostly too low. None of those was a metal or a magnet, or held hydrogen. Our first tests had four-phonon rates from the quartic constants alone. With this record's method, on r²SCAN's or r²SCAN+rVV10's forces from the DFT code, 68 crystals' conductivities near 300 K lay a median of 12% above their measured values, and missed them by a factor of 1.3 on average. Most of those have no molecular ion."}, "notes": ["The conductivity is a mean over directions, for the perfect lattice as it is at 0 K, whether or not that survives to this temperature.", "The force constants were fitted to the forces in 70 randomly displaced supercells, with Born charges found by perturbation theory with PBEsol+U, on the crystal as relaxed in that, with a U of 2.4 eV on V.", "The forces are those of the ferromagnetic state that was calculated, at 0 K. Heat that the spins carry is left out, and so is their scattering of phonons. That scattering would lower the lattice's part, above all where the spins are disordered. In our test at 300 K, MnF₂, MnO and MnTe, and NiO and Fe₂O₃ with a U, came out at 0.7 to 1.4 times their measured conductivities, but Cr₂O₃ at 3.4 times.", "The strongest bonds set the cubic forces' share, which says little of a loosely held atom.", "The carriers' medians are weighted by the heat that each mode carries, and that of the free path needn't be the product of the other two. These medians follow whichever modes still carry the heat, so more scattering can raise them.", "Branches are counted from the lowest at each wavevector.", "The phonons' mesh has 175 wavevectors, and a listed mode's share of the heat is that of all its equivalent wavevectors together. The modes nearest Γ also stand for the longer waves that the mesh misses, so their shares, and those of the lowest frequencies, depend on the mesh.", "Tunnelling between branches is in the conductivity, and is left out of the shares of the heat and of the medians.", "The heat capacity and the diffusivity too are the vibrations' alone.", "Wavevectors q are in the reciprocal axes of the conventional cell.", "The remaining notes are on the crystal's structure and ground state.", "A real form can lie above another if it is made at high pressure or temperature. DFT can also misrank two forms, as r²SCAN puts rutile above anatase, and hcp Co above bcc.", "r²SCAN+U can choose the wrong magnetic order, or give one to a crystal that really has none.", "A U can give moments to a compound with one d electron that really has none, as it does the metal SrVO₃, and VO₂, whose ions really pair."], "caution": "Some of these results are doubtful; see the notes after them.", "values": {"conductivity_W_per_m_K": 0.9, "conductivity_by_axis_W_per_m_K": {"a": 0.86, "b": 0.93, "c": 0.9}, "isotopically_pure_conductivity_W_per_m_K": 0.9, "conductivity_in_100_nm_grains_W_per_m_K": 0.85, "conductivity_by_axis_within_one_100_nm_grain_W_per_m_K": {"a": 0.8, "b": 0.89, "c": 0.85}, "frequency_below_which_heat_is_carried_in_100_nm_grains_cm-1": {"50%": 45, "90%": 435}, "percent_of_heat_by_the_lowest_three_branches_in_100_nm_grains": 62, "lattice_thermal_diffusivity_mm2_per_s": 0.39, "isochoric_heat_capacity_MJ_per_m3_K": 2.31, "heat_carriers": {"median_free_path_nm": null, "median_speed_km_per_s": 2.0, "median_lifetime_ps": null, "percent_of_heat_capacity_that_carries_half_the_heat": null}, "frequency_below_which_heat_is_carried_cm-1": {"50%": 43, "90%": 394}, "percent_of_heat_by_frequency_cm-1": {"0 to 200": 79, "200 to 400": 12, "400 to 600": 3, "600 to 800": 1, "800 to 1000": 0, "1000 to 1200": 6}, "percent_of_heat_by_branch": {"1": 28, "2": 21, "3": 16, "4": 2, "5": 1, "6": 1, "7 to 96": 31}, "modes_that_carry_the_most_heat": [{"branch": 1, "at": "q = (1/7, 0, 0)", "equivalent_wavevectors": 2, "frequency_cm-1": 16, "speed_km_per_s": 2.5, "lifetime_ps": null, "percent_of_heat": null}, {"branch": 3, "at": "q = (1/7, 0, 1/5)", "equivalent_wavevectors": 4, "frequency_cm-1": 43, "speed_km_per_s": 3.9, "lifetime_ps": null, "percent_of_heat": null}, {"branch": 1, "at": "q = (1/7, 1/5, 1/5)", "equivalent_wavevectors": 8, "frequency_cm-1": 24, "speed_km_per_s": 2.0, "lifetime_ps": null, "percent_of_heat": null}, {"branch": 1, "at": "q = (0, 0, 1/5)", "equivalent_wavevectors": 2, "frequency_cm-1": 20, "speed_km_per_s": 2.4, "lifetime_ps": null, "percent_of_heat": null}, {"branch": 3, "at": "q = (1/7, 0, 0)", "equivalent_wavevectors": 2, "frequency_cm-1": 29, "speed_km_per_s": 4.4, "lifetime_ps": null, "percent_of_heat": null}, {"branch": 1, "at": "q = (0, 1/5, 0)", "equivalent_wavevectors": 2, "frequency_cm-1": 22, "speed_km_per_s": 2.4, "lifetime_ps": null, "percent_of_heat": null}, {"branch": 3, "at": "q = (0, 0, 1/5)", "equivalent_wavevectors": 2, "frequency_cm-1": 33, "speed_km_per_s": 3.9, "lifetime_ps": null, "percent_of_heat": null}, {"branch": 2, "at": "q = (1/7, 0, 0)", "equivalent_wavevectors": 2, "frequency_cm-1": 16, "speed_km_per_s": 2.6, "lifetime_ps": null, "percent_of_heat": null}], "heat_capacity_weighted_anharmonic_linewidth_percent_of_frequency": 4.4, "cubic_forces_at_classical_thermal_displacements_percent_of_harmonic": 20, "four_phonon_percent_of_heat_carrying_phonons_scattering": 13, "tunnelling_percent_of_conductivity": 43}, "structure": {"cell": {"a": 7.622, "b": 7.925, "c": 8.335}, "sites": [["Rb", "4a", 0.1204, 0.045, 0.2725], ["V", "4a", 0.1119, 0.4625, 0.621], ["P", "4a", 0.1249, 0.3197, 0.9036], ["O", "4a", 0.0203, 0.93, 0.6752], ["O", "4a", 0.0619, 0.1405, 0.9352], ["O", "4a", 0.0682, 0.3318, 0.4811], ["O", "4a", 0.1886, 0.3933, 0.0639], ["O", "4a", 0.232, 0.669, 0.272]], "relaxed_in": "r²SCAN+U (U = 1 eV on V)", "starting_structure": "a measured one from the Crystallography Open Database"}, "ground_state": {"method": "r²SCAN+U", "program": "dft", "energy_above_hull_meV_per_atom": 22, "magnetic_order": "ferromagnetic", "kind_of_order_is_decided_in_this_method": false}, "notes_on_the_results": {"notes": ["The isotopes' scattering is by Tamura's formula, with each atom's density of modes from our own sum over 10,416 wavevectors, in place of phono3py's widths.", "The four-phonon rates are our own sum of the golden rule. Beside the quartic constants, their amplitude has the cubic ones in second order, which cancel much of the quartic term where stiff bonds swing.", "Resonances, which the three-phonon rates already count, are subtracted from the four-phonon ones, and a rate that then falls below zero is set to zero.", "In a piezoelectric crystal single modes' lifetimes are sensitive to the dynamical quadrupoles, which are left out. So the listed modes have no lifetimes or shares of the heat, and only the speed is given for the carriers.", "The conductivity would be 10% higher without four-phonon scattering, and unchanged in the relaxation-time approximation.", "Our own correction for the longest sound waves, which phono3py's mesh samples poorly, gives 9% of the conductivity.", "The grains' walls are taken to scatter every phonon. The conductivity in grains includes 0.38 W/(m K) of tunnelling, which was calculated again with the walls' scattering added to the modes' widths. The values by axis within one grain include tunnelling.", "Tunnelling isn't calculated again for the mean values without four-phonon scattering and with one isotope of each element, but is held at 0.38 W/(m K).", "By the fitted force constants, the lowest optical mode at Γ is 61 cm⁻¹, with 87% of its kinetic energy on Rb; and the lowest mode of the waves that double the cell, at q = (0, 1/2, 1/2), is 38 cm⁻¹, with 37% of its kinetic energy on O, 34% on Rb, 17% on V and 12% on P. Under 40 cm⁻¹ the fit can be off by tens of cm⁻¹, and can hide a weak instability. A mode can be low because its atoms are heavy, so these shares needn't show which atom is held most loosely.", "At 600 K its phonons are strongly damped. Heat then also shifts their frequencies, which is left out, and can change the value by a third or more.", "A separate calculation of its harmonic spectrum, by frozen waves, found no imaginary mode at its own wavevectors.", "The remaining notes are on the crystal's structure and ground state.", "The crystal lies 22 meV per atom above another structure of this formula, one built by analogy with a form of RbTiPO₅, in space group Pna2_1.", "The magnetic order is undecided, since the lowest states are too close to rank with confidence.", "The gap depends on the order: in r²SCAN+U and on the same k-points, another state, with opposed spins and no net moment, has a gap that is 0.08 eV wider."]}, "run_times": {"this_property": ["Drawing of randomly displaced supercells: 5 s on 4 vCPUs (AMD EPYC).", "r²SCAN+U single point, 74 runs (spin-polarised): from 21 s (96 atoms, 4 k-points) to 4.1 min (160 atoms, 4 k-points) on 16 vCPUs, summing to 1.7 h.", "PBEsol+U single point, 2 runs (32 atoms, 3×3×3 k-mesh, spin-polarised): 79 to 83 s each on 4 vCPUs (Intel Xeon).", "PBEsol+U single point (32 atoms, 96 k-points, spin-polarised): 63 s on 16 vCPUs (Intel Xeon).", "PBEsol+U search for the lowest filling of the orbitals (32 atoms, 8 k-points, spin-polarised, light settings): 60 s on 4 vCPUs (Intel Xeon).", "PBEsol+U relaxation (32 atoms, 3×3×3 k-mesh, spin-polarised, 6 steps): 38 s on 16 vCPUs (Intel Xeon).", "PBEsol+U single point with band energies, 2 runs (32 atoms, 96 k-points, spin-polarised): 60 s (bands at 11 k-points) and 72 s (bands at 57 k-points) on 16 vCPUs (Intel Xeon).", "PBEsol+U DFPT permittivity and Born charges with their ground state (32 atoms, 36 k-points, further k-points of its own for the field's response, spin-polarised): 2.4 min on 16 vCPUs (Intel Xeon).", "phono3py and our own script, phonon Boltzmann transport with three-phonon scattering and randomly sampled four-phonon processes, after a fit of force constants to given forces (32 atoms, 175 three-phonon q-points): 15 min on 16 vCPUs (AMD EPYC).", "Together these used 33 vCPU-hours."]}}